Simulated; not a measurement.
{"property": "adsorption energy", "adsorbate": "HCl", "adsorbate_name": "hydrogen chloride", "adsorbate_formula": "HCl", "surface": "bare amorphous Al₂O₃", "series": ["Adsorption of the hydrides of Si, P, S and Cl on bare amorphous Al₂O₃, changing the element", "Adsorption of the hydrogen halides on bare amorphous Al₂O₃, changing the halogen", "Adsorption of HCl on bare Al₂O₃, changing its form and face", "Adsorption of HCl on amorphous Al₂O₃, changing how the surface is ended"], "definition": "The energy of the slab with one adsorbate, less those of the relaxed clean slab and the free adsorbate, so that a negative one means binding. It has no zero-point, thermal or spin–orbit term.", "method": "Plane-wave PAW DFT, with a dipole correction and Gaussian smearing of 0.01 eV, extrapolated to none. r²SCAN+rVV10 relaxed the slabs at a cutoff of 570 eV with the Γ point. rev-vdW-DF2, RPBE-D3, HSE06-D3 and ωB97M-V are self-consistent single points on those structures, at 510 eV (570 for ωB97M-V). D3 is the dftd3 library's, with zero damping for RPBE and Becke–Johnson damping for HSE06. The free adsorbate is in a box, at Γ. The DFT code's cutoffs are the middle of a smooth edge, and its single points have its search for lower electronic states. The slab's runs have no spin, and that with the adsorbate was tested for a magnetic state.", "slab": "The slab was cut from a glass that the learned potential PET-MAD-S 1.6 quenched from the melt, and that r²SCAN+rVV10 relaxed to zero stress. Its lower part is held, and carries three split water molecules. That potential placed the water, and annealed the slab, and r²SCAN+rVV10 then chose among several forms. Its cell has 36 Al, 57 O and 6 H, and one adsorbate on one side, which is 0.90 per nm².", "search": "The learned potential PET-MAD with D3 proposed poses from 80 starts and 24 further moves, and a second search proposed other sites for a product. DFT took a few steps in 16 trials, and went on to relax 5. The search was for the whole molecule, and didn't look for its reactions, whose products may lie much lower. Starts were put in contact, so a barrier may lie between the gas and a structure here.", "known_errors": "Against 25 measured energies of small molecules on bare MgO, TiO₂ and ZnO, r²SCAN+rVV10 passed our check. It missed them by 0.12 eV on average (20% of their mean), always binding too strongly, and changes between like cases by 0.08 eV (23%). The other methods' errors in the energies were 9% in rev-vdW-DF2, 17% in RPBE-D3, 24% in HSE06-D3 and 19% in ωB97M-V. None of those adsorbates had Cl, so this case counts as unchecked. In 76 adsorptions of molecules on silicon and, less often, its oxide and nitride, mostly weak ones, the mean differences from our values corrected to CCSD(T) were 8% (0.05 eV) for r²SCAN+rVV10, 10% for rev-vdW-DF2, 12% for ωB97M-V, 15% for RPBE-D3 and 17% for HSE06-D3. In 70 random cases, two searches that were at least as thorough as this one differed by over 0.05 eV in five (by up to 1.2 eV, or about 50%), and in a sixth only one of them found a minimum with the molecule whole. So a lower structure is missed in a few per cent or more. In 25 cases, 1.3 to 2 times the area moved the energy by 0.02 eV on average (1%), and 0.19 at most. In 27 cases on nine crystalline faces, a slab half as thick again moved it by 0.01 eV on average (1%) and 0.08 at most, but on rutile TiO₂(110) the thickness moved it by up to 0.3 eV (12%). ", "notes": ["This is one patch of 1.1 nm² of one glass, whose sites differ from each other and from other patches'."], "adsorption_energy_eV": {"r²SCAN+rVV10": -0.6, "rev-vdW-DF2": -0.52, "RPBE-D3": -0.49, "HSE06-D3": -0.6, "ωB97M-V": -0.6}, "agreement": "The 5 functionals agree on the sign. They span 0.11 eV, or 18% of r²SCAN+rVV10's value.", "lower_product_from_another_start": {"about": "So in r²SCAN+rVV10 the whole adsorbate is at best metastable. The barrier to this wasn't calculated and may be high, and other products may lie lower.", "binding": "It is split into Cl (bonded to the surface's Al) and H (bonded to the surface's O). Within the adsorbate 1 Cl–H bond opened.", "energy_from_the_same_zero_eV": {"r²SCAN+rVV10": -2.39, "rev-vdW-DF2": -2.18, "RPBE-D3": -2.15, "HSE06-D3": -2.41, "ωB97M-V": -2.34}}, "log10_of_the_desorption_rate_per_s": {"about": "Only an estimate, which takes the binding energy for the barrier. Its prefactor of 1e15 per second is assumed, and could be off by two or three powers of ten. Each 0.1 eV of error in the energy is about another, and r²SCAN+rVV10 mostly binds too strongly, so the true rate is probably higher, and may lie outside the range. A reaction may come first.", "150 °C": {"r²SCAN+rVV10": 8, "range_over_the_functionals": [8, 9]}, "300 °C": {"r²SCAN+rVV10": 10, "range_over_the_functionals": [10, 11]}}, "in_r²SCAN+rVV10": {"geometry": {"about": "A bond here is a distance within 0.4 Å of the sum of two covalent radii, or 0.3 Å with H, and a partial one within about 0.7 Å.", "binding": "Its Cl is near enough to the surface's Al for a long or partial bond. It donates 1 hydrogen bond.", "bonds_to_the_surface": {"adsorbate Cl to surface Al (which had bonds to 4 O)": {"ang": [2.76], "bond_index_ICOBI": [0.24]}}, "hydrogen_bonds_ang": [{"adsorbate Cl–H···O": 2.12}], "height_of_its_lowest_Cl_over_the_outermost_O_ang": 0.21, "its_most_changed_bonds_free_and_adsorbed_ang": {"Cl–H": [[1.278, 1.308]]}, "largest_move_in_the_slab_but_for_H_ang": {"O": 0.13}, "shortest_distance_to_its_periodic_images_ang": 9.41}, "parts_of_the_energy_eV": {"straining_the_slab": 0.14, "straining_the_adsorbate": 0.01, "joining_the_two_in_those_shapes": -0.75}, "rVV10's_term_within_the_whole_eV": -0.17, "bader_charges_e": {"net_on_the_adsorbate's_atoms": 0.0, "at_its_closest_bonds_before_and_after": {"adsorbate Cl": [-0.29, -0.39], "surface Al (which had bonds to 4 O)": [2.58, 2.58]}}, "dipole_of_the_free_adsorbate_debye": 1.12, "shift_of_the_vacuum_level_on_adsorption_eV": -0.05, "vibrations": {"about": "Harmonic and unscaled. The slab is fixed. Modes against the surface are rough, and those under 100 cm⁻¹ aren't listed.", "free_per_cm": [2974], "adsorbed_per_cm": [2609, 589, 468, 126, 113], "change_of_zero_point_energy_on_adsorption_eV": 0.06}, "other_relaxed_structures": [{"binding": "Its Cl is bonded to 1 Al of the surface. Within the slab 1 Al–O bond formed.", "closest_bonds": ["adsorbate Cl to surface Al (which had bonds to 4 O), 2.60 Å"], "energy_from_the_same_zero_eV": -0.46}], "structure": {"about": "In Å, from the slab's nearest atom, with z along the outward normal.", "cell_ang": [[10.363, 0.0, 0.0], [-0.074, 10.699, 0.0], [0.0, 0.0, 27.0]], "adsorbate": ["Cl -0.03 3.35 0.71", "H -0.04 2.06 0.48"], "nearest_atoms_of_the_slab": ["O 0.00 0.00 0.00", "O -0.41 2.04 -2.03", "O 2.29 1.63 -0.55", "Al -0.68 3.81 -1.93", "Al 1.54 0.11 -0.82", "O -2.92 3.45 -0.47", "O -1.28 5.40 -1.42", "O 1.06 3.93 -2.35", "Al -1.20 -1.19 0.02", "Al 1.32 2.13 -2.90", "Al -2.91 5.13 -0.73", "O 1.64 6.30 -0.71", "Al -1.49 0.81 -2.67", "Al 2.20 5.08 -1.74", "O 1.39 0.28 -2.63"]}}, "orbital_levels_from_the_vacuum_eV": {"about": "A thin slab's edges differ from a thick crystal's, and may be those of either face. An empty level within 1.2 eV of the vacuum is left out.", "r²SCAN+rVV10": {"clean_slab_over_the_whole_zone": {"highest_filled": -7.2, "lowest_empty": -2.87}, "free_adsorbate": {"highest_filled": -8.34}, "with_the_adsorbate_on_the_mesh": {"highest_filled": -7.21, "lowest_empty": -2.8, "shares_of_those_on_the_adsorbate": [0.0, 0.01]}}, "HSE06": {"clean_slab_over_the_whole_zone": {"highest_filled": -8.03, "lowest_empty": -2.64}, "free_adsorbate": {"highest_filled": -9.09}, "with_the_adsorbate_on_the_mesh": {"highest_filled": -8.04, "lowest_empty": -2.57, "shares_of_those_on_the_adsorbate": [0.0, 0.01]}}}, "runs_below": "They are those on the slab with its adsorbate, and any that ran out of memory. The references' had like inputs, and are left out with their warnings. The first steps were stopped after six on purpose, which the DFT code can call a failure.", "run_times": ["search for poses with the learned potential PET-MAD-S 1.6.0 and D3 (101 atoms): 937 s on 16 vCPUs (AMD EPYC).", "r²SCAN+rVV10 first steps from several poses in the DFT code, 5 runs (101 atoms): 101 to 267 s each on 8 vCPUs (AMD EPYC, Intel Xeon).", "r²SCAN+rVV10 relaxation, 4 runs (101 atoms): 15 to 135 s each on 8 vCPUs (AMD EPYC).", "relaxations with a learned potential, and not DFT (101 atoms): 9 s on one shared H100.", "r²SCAN+rVV10 forces at displaced structures, for vibrations, in the DFT code (101 atoms): 275 s on 8 vCPUs (AMD EPYC).", "r²SCAN+rVV10 single point, 3 runs (101 atoms): 60 to 193 s each on 8 vCPUs (AMD EPYC, Intel Xeon).", "rev-vdW-DF2 and RPBE single points, 2 runs (101 atoms): 28 to 37 s each on 8 vCPUs (AMD EPYC).", "HSE06 single point, 2 runs (101 atoms): 18 to 27 s each on one H200.", "ωB97M-V single point, 2 runs (101 atoms): 18 to 20 s each on one H200."]}